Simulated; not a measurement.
{"formula": "K2NaSnF8", "space_group": "P2/m", "property": "band gap", "method": {"name": "HSE06, without phonons or spin–orbit coupling, but for the values that name the coupling", "program": "dft", "known_error": "We have no test on such magnets, and in our tests on 44 magnetic insulators of 3d metals HSE06 missed the measured gap by 0.7 eV on average."}, "notes": ["The least direct gap is taken within one spin.", "HSE06's band edges were sought on its k-mesh, at points where the ground state's bands lie at or near their edges, and where its own levels pointed to a narrower gap. So a place that symmetry doesn't fix is usually taken from those bands, and is only rough.", "That is with the moments along c, and is only an estimate, since a magnet's band edges may be other states in the two methods.", "Coordinates of k are in the reciprocal axes of the conventional cell.", "The remaining notes are on the crystal's structure and ground state.", "r²SCAN can choose the wrong magnetic order, or give one to a crystal that really has none."], "caution": "The crystal's structure or ground state is in some doubt; see the notes after the results.", "structure": {"cell": {"a": 5.516, "b": 7.039, "c": 5.253, "beta": 90.66}, "sites": [["K", "2i", 0, 0.2536, 0], ["Na", "1g", 0.5, 0, 0.5], ["Sn", "1h", 0.5, 0.5, 0.5], ["F", "2m", 0.1085, 0, 0.3539], ["F", "2n", 0.1935, 0.5, 0.3051], ["F", "4o", 0.3847, 0.2909, 0.7212]], "relaxed_in": "r²SCAN", "starting_structure": "a calculated one from the Alexandria database"}, "values": {"band_gap_eV": 4.39, "gap_type": "indirect, but nearly direct", "valence_top_at": "Γ", "conduction_bottom_at": "near k = (0.33, 0, −0.37)", "least_direct_gap_eV": 4.41, "least_direct_gap_at": "near k = (0.36, 0, −0.25)", "band_gap_with_spin_orbit_eV": 4.39, "sizes_of_the_largest_moments_within_atomic_spheres_μB": {"F": 0.48}}, "ground_state": {"method": "r²SCAN", "program": "dft", "energy_above_hull_meV_per_atom": 63, "band_gap_eV": 2.41, "band_gap_with_spin_orbit_eV": 2.41, "magnetic_order": "ferromagnetic", "kind_of_order_is_decided_in_this_method": false}, "notes_on_the_results": {"notes": ["Both edges belong to the minority spin.", "Spin–orbit coupling doesn't change the gap in r²SCAN on this structure, and so is taken not to change HSE06's.", "The remaining notes are on the crystal's structure and ground state.", "The magnetic order is undecided, since the lowest states are too close to rank with confidence."]}, "run_times": {"this_property": ["HSE06 single point with band energies (12 atoms, 32 k-points, bands at 2 k-points, spin-polarised): 14 s on 16 vCPUs (AMD EPYC)."]}}